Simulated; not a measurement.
{"formula": "(C6H8N4)I2", "space_group": "C2/m", "property": "lattice thermal conductivity", "of": {"temperature_K": 300}, "method": {"name": "the phonons' Boltzmann equation with three-phonon, four-phonon and isotope scattering, and wave-like tunnelling between branches, on forces from r²SCAN+rVV10", "program": "The DFT code, phono3py 4.13 and FourPhonon 1.3, with our own scripts for the force constants", "known_error": "In our tests near 300 K, some in PBEsol, crystals that were too anharmonic for this method or had imaginary modes came out at 0.3 to 4 times the measured value."}, "notes": ["An element's sites are numbered in the order in which the structure lists them.", "Wavevectors q are in the reciprocal axes of the conventional cell.", "The values leave out spin–orbit coupling.", "The remaining notes are on the crystal's structure and ground state.", "In a crystal of molecules, the gap in r²SCAN+rVV10 was typically 35 to 45% narrower than by G₀W₀ in our tests.", "With spin–orbit coupling a gap in r²SCAN+rVV10 is usually too narrow, so it needn't be nearer the real one than the gap without."], "caution": "Some of these results are doubtful; see the notes after them.", "values": {"conductivity_W_per_m_K": null}, "structure": {"cell": {"a": 13.469, "b": 7.499, "c": 5.145, "beta": 107.75}, "sites": [["C", "4i", 0.0367, 0, 0.1359], ["C", "8j", 0.0796, 0.1484, 0.2951], ["H", "8j", 0.0679, 0.2896, 0.257], ["H", "8j", 0.1863, 0.1592, 0.6987], ["N", "8j", 0.1442, 0.0891, 0.5299], ["I", "4i", 0.3422, 0, 0.1441]], "relaxed_in": "r²SCAN+rVV10", "starting_structure": "a measured one from the Crystallography Open Database"}, "ground_state": {"method": "r²SCAN+rVV10", "program": "dft", "energy_above_hull_meV_per_atom": 240, "magnetic_order": "none"}, "notes_on_the_results": {"notes": ["The conductivity isn't settled, since the calculation gives its phonons a mean width of 21.3% of their frequencies, counting none as over 100%, which is too wide for the method, whose limit is 8%. That width may be the method's error, since the crystal has stiff bonds, with phonons up to 3360 cm⁻¹, and where such bonds swing, as in a molecular ion, this method can overstate four-phonon scattering. Without four-phonon scattering, whose calculated rates are unsure once they are so high, the mean width would be 2.9%. The fitted force constants give no imaginary phonon.", "Much of the heat would pass by tunnelling between modes, which this method overestimates in a crystal of weakly bound layers, chains or molecules. The solution itself came to 1.13 W/(m K), as a mean over directions. That and the figures below may be far off, and count as no values. In our tests, crystals that were too anharmonic mostly came out at 0.4 to 0.9 times their measured conductivities, but CuI at 4 times. The force constants were fitted to the forces in 70 randomly displaced supercells, with Born charges found by perturbation theory with r²SCAN.", "By direction, the solution came to 0.41 W/(m K) along a, 1.66 along b and 1.03 along c, and its principal values are 0.29, 1.44 and 1.66. The lowest lies 19° from a. The lowest isn't settled, since much of it is tunnelling between modes, which this method overestimates across weakly bound layers or chains. The middle principal value, 1.44, may be too high, since 62% of it is tunnelling between modes, which this method overestimates across weakly bound chains or molecules.", "The heat capacity is 1.35 MJ/(m³ K). In displacements as large as classical thermal motion's, the cubic forces are 11% of the harmonic ones. The strongest bonds set that figure, which says little of a loosely held atom. Over all the modes, most of which carry little heat, the phonons' widths are on average 21.3% of their frequencies, and would be 2.9% without four-phonon scattering. Four-phonon collisions make 44% of the scattering of those that carry the heat.", "Half of the heat is carried by phonons below 28 cm⁻¹, and nine tenths below 67, in a spectrum that reaches 3360 and whose widest gap runs from 1651 to 3233. Half is carried by free paths of over 7.8 nm, in modes that hold 0.61% of the heat capacity. Half is carried by phonons that are faster than 2.1 km/s, and half by those that live longer than 3.0 ps. These medians follow whichever modes still carry the heat, so more scattering can raise them.", "By frequency, in steps of 20 cm⁻¹ from zero, the shares of the heat are 30, 43, 13, 7, 2 and 2%, with 4% above 120. By branch, counted from the lowest at each wavevector, the first 6 carry 38, 16, 24, 4, 6 and 4%, and the other 54 together 8%.", "These are the 8 modes with the largest shares of the heat on this mesh of 378 wavevectors, each with its number of equivalent wavevectors, its frequency, speed and lifetime, and their joint share: branch 1 at q = (1/3, 0, −1/9), ×2, 9 cm⁻¹, 3.9 km/s, 11 ps, 7.8%; branch 3 at q = (1/3, 0, 0), ×2, 25 cm⁻¹, 4.3 km/s, 6.4 ps, 6.1%; branch 1 at q = (0, 0, 1/9), ×2, 10 cm⁻¹, 2.6 km/s, 18 ps, 5.3%; branch 3 at q = (0, 0, 1/9), ×2, 32 cm⁻¹, 4.2 km/s, 5.4 ps, 4.2%; branch 1 at q = (1/3, 1/7, −1/9), ×4, 12 cm⁻¹, 2.1 km/s, 9.0 ps, 3.1%; branch 2 at q = (1/3, 0, 0), ×2, 19 cm⁻¹, 2.7 km/s, 6.1 ps, 2.3%; branch 3 at q = (1/3, 1/7, 0), ×4, 34 cm⁻¹, 3.5 km/s, 2.2 ps, 2.2%; branch 3 at q = (1/3, 1/7, −1/9), ×4, 32 cm⁻¹, 2.9 km/s, 3.4 ps, 2.2%. The modes nearest Γ also stand for the longer waves that the mesh misses, so their shares, and those of the lowest frequencies, depend on the mesh. The four-phonon rates are sampled at random, so the lifetime and share of a mode that is scattered mostly that way can be far off.", "It would be 47% higher without four-phonon scattering, the same with one isotope of each element, and the same by relaxation times. Tunnelling between modes gives 68% of it, or 0.77 W/(m K), which is left out of the shares of the heat above. Our own correction for the longest sound waves, which phono3py's mesh samples poorly, gives 6% of the conductivity. In grains of 100 nm, whose walls scatter every phonon, it is 1.09 W/(m K), or 96% as much. That includes 0.77 W/(m K) of tunnelling, which was calculated again with the walls' scattering added to the modes' widths. Of the heat in those grains, tunnelling aside, half is carried below 31 cm⁻¹ and nine tenths below 69, and the lowest three branches carry 75%. Tunnelling isn't calculated again for the mean values without four-phonon scattering and with one isotope of each element, but is held at 0.77 W/(m K).", "By the fitted force constants, the lowest optical mode at Γ is 39 cm⁻¹, moving the atoms mostly along b, with 43% of its kinetic energy on I, 35% on N and 14% on C (13% on C2); and the lowest mode of the waves that double the cell, at the zone-boundary point q = (1, 0, 0), is 21 cm⁻¹, moving the atoms mostly along b, with 50% of its kinetic energy on I, 31% on N and 13% on C (12% on C2). Under 40 cm⁻¹ the fit can be off by tens of cm⁻¹, and can hide a weak instability. A mode can be low because its atoms are heavy, so these shares needn't show which atom is held most loosely.", "At 300 K its phonons are strongly damped. Heat then also shifts their frequencies, which is left out, and can change the value by a third or more. The widths and the four-phonon share may be too high, and the conductivity too low, since the crystal has stiff bonds, with phonons up to 3360 cm⁻¹, and where such bonds swing, as in a molecular ion, this method can overstate four-phonon scattering. Hydrogen's zero-point motion is large, and its effect on the force constants is left out. In our test, r²SCAN gave LiH 1.5 times its measured conductivity, and NaH 3 times a pressed pellet's.", "In its harmonic spectrum, by frozen waves, a mode at Γ or on the zone's boundary is too soft, beside the calculation's noise, to be sure of its frequency or that it's real."]}, "run_times": {"this_property": ["Drawing of randomly displaced supercells: 1 s on 4 vCPUs (AMD EPYC).", "r²SCAN+rVV10 single point, 72 runs: from 5 s to 31 s (both of those: 100 atoms, 4 k-points) on 16 vCPUs, summing to 14 min.", "r²SCAN+rVV10 single point, 2 runs (60 atoms, 3 k-points): 9 s each on 4 vCPUs (Intel Xeon).", "r²SCAN DFPT permittivity and Born charges with their ground state (20 atoms, 36 k-points, further k-points of its own for the field's response): 12 s on 16 vCPUs (AMD EPYC).", "phono3py and FourPhonon, phonon Boltzmann transport with three-phonon scattering and randomly sampled four-phonon processes, after a fit of force constants to given forces (20 atoms, 378 three-phonon q-points): 7.1 min on 16 vCPUs (AMD EPYC).", "Together these used 5.6 vCPU-hours."]}}